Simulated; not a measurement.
{"material": "amorphous Hf₅₃Y₄₇ oxynitride with 10% N", "nominal_atomic_percent": {"Hf": 19.77, "N": 6.27, "O": 56.43, "Y": 17.53}, "how_its_cells_were_made": "The learned potential PET-MAD-S 1.6 cooled 6 melts of about 101 atoms (starting temperature 4400 to 4500 K) at 97 to 290 K/ps, with its pressure corrected to DFT's, to 45% of their starting temperature, and then to 300 K in a few ps. VASP, in r²SCAN+rVV10 without spin, then relaxed each glass's atoms and volume at 0 K. Springs kept the hot anions from pairing. So fast a quench leaves more disorder than a real glass has, and the composition may really crystallise or unmix.", "cell": "Number 4 of 6. One cell's values scatter about the glass's.", "atoms_in_the_cell": {"Hf": 20, "N": 6, "O": 58, "Y": 18}, "structure": {"method": "A learned potential's quench, last relaxed in r²SCAN+rVV10 by our DFT code.", "cubic_cell_side_angstrom": 10.991, "positions_angstrom": {"Hf": [[2.16, 8.56, 2.19], [9.92, 7.15, 3.01], [7.45, 9.78, 2.89], [4.42, 8.85, 5.52], [1.38, 1.54, 2.98], [7.72, 4.28, 4.91], [0.96, 8.89, 10.1], [4.97, 8.99, 0.08], [2.3, 4.82, 2.35], [7.92, 1.77, 8.23], [4.98, 7.2, 2.82], [0.68, 0.39, 8.22], [0.36, 3.61, 8.71], [9.67, 1.35, 0.01], [5.4, 3.99, 2.57], [10.92, 6.33, 0.08], [0.64, 4.95, 5.33], [7.64, 1.82, 2.86], [7.92, 7.42, 0.23], [5.99, 1.42, 5.81]], "N": [[8.62, 0.31, 1.94], [5.86, 8.67, 3.98], [6.8, 0.42, 4.13], [0.42, 8.09, 1.02], [0.45, 5.38, 3.26], [9.26, 5.86, 1.18]], "O": [[8.75, 8.51, 1.75], [4.33, 2.42, 10.64], [2.95, 1.39, 8.21], [4.5, 7.87, 9.38], [1.2, 0.18, 6.31], [10.45, 4.71, 6.94], [8.42, 7.81, 7.42], [6.99, 8.76, 9.99], [8.82, 8.64, 4.17], [9.55, 0.48, 7.6], [4.59, 2.78, 6.55], [2.39, 4.63, 6.15], [7.5, 4.05, 2.74], [1.61, 5.36, 0.54], [1.83, 10.85, 1.72], [5.86, 8.65, 6.88], [2.2, 4.24, 9.09], [2.06, 10.44, 9.49], [0.61, 1.82, 9.86], [0.81, 2.85, 4.58], [6.3, 0.65, 7.68], [3.99, 6.9, 5.54], [2.96, 6.81, 2.76], [7.12, 6.02, 10.0], [4.6, 10.77, 10.26], [5.94, 5.72, 3.78], [6.1, 10.34, 1.41], [7.85, 2.56, 6.36], [9.66, 7.75, 9.97], [0.02, 0.23, 3.92], [0.42, 8.46, 3.49], [2.82, 8.28, 0.13], [8.03, 0.52, 9.91], [8.23, 2.65, 0.79], [9.06, 2.77, 4.12], [9.41, 2.73, 9.32], [6.09, 7.47, 1.19], [4.13, 9.04, 1.97], [6.67, 3.0, 9.27], [5.7, 2.04, 2.06], [10.75, 2.06, 1.6], [3.72, 4.17, 3.68], [10.22, 5.15, 9.52], [2.24, 2.87, 1.7], [0.52, 2.31, 7.22], [6.06, 3.16, 4.54], [8.95, 5.88, 4.38], [6.82, 5.5, 6.31], [4.48, 0.01, 5.8], [2.88, 8.91, 6.97], [10.48, 10.46, 10.62], [0.76, 6.94, 6.12], [1.29, 7.03, 9.22], [4.39, 5.18, 1.25], [0.03, 9.3, 8.17], [4.43, 5.49, 8.21], [3.08, 1.34, 3.96], [2.88, 9.36, 4.14]], "Y": [[4.12, 10.47, 8.13], [7.45, 7.57, 5.43], [3.32, 6.08, 10.36], [2.56, 1.29, 10.84], [8.2, 4.27, 10.34], [8.8, 9.61, 8.87], [6.15, 1.23, 0.01], [2.69, 6.71, 7.33], [10.27, 6.8, 7.88], [4.31, 3.27, 8.69], [1.11, 9.21, 5.45], [9.82, 3.96, 2.4], [10.48, 10.1, 2.02], [4.53, 10.9, 3.18], [2.55, 2.03, 6.01], [10.19, 1.47, 5.55], [6.2, 6.99, 8.31], [4.66, 4.83, 5.6]]}}, "density": {"method": "The volume that VASP's r²SCAN+rVV10 gave after the learned potential's quench.", "known_error": "It was 4% from the measured density (root mean square) in 45 oxide glasses and dense films.", "g_per_cm3": 7.73}, "thermal_conductivity": {"method": "Calculated by the harmonic theory of Allen and Feldman, in r²SCAN+rVV10 without spin, by our plane-wave PAW DFT code. That relaxed the cell's atoms again at its volume, to 0.003 eV/Å, and found its force constants by perturbation theory, at 500 eV and Γ. They were interpolated to 4×4×4 wavevectors, with the long-ranged forces of the Born charges. A mode's diffusivity sums its couplings to the others by the heat flux, and we gave that sum's delta function a Gaussian's standard deviation of 1 meV, which is four spacings of the lower half of the modes. The modes have Bose–Einstein statistics, and the structure is frozen at every temperature. Anharmonicity, the long free paths of sound waves, any electrons' heat and a film's interfaces are left out.", "known_error": "It usually reads low, and it failed its check on films. For about 55 bulk oxide glasses at room temperature, it gave a median 0.8 of the measured value, and 0.65 to 1.1 for eight in ten. About a quarter of those were measured as diffusivities, which we multiplied by our own heat capacities. For 19 oxide and nitride films the median was 0.8 too, but that range was 0.5 to 1.6, and it predicted the changes between one laboratory's films no better than assuming none. In–Zn and In–Ga–Zn oxides read 0.45 to 0.75, and no oxide of Hf or Zr could be checked. Other temperatures are nearly unchecked, and the cold values can be much lower still, as Si₃N₄'s was at 100 K.", "at_300_k_w_per_m_k": 0.875, "along_x_y_and_z_at_300_k_w_per_m_k": [0.837, 0.882, 0.905], "by_temperature_w_per_m_k": {"100 K": 0.452, "150 K": 0.618, "200 K": 0.736, "250 K": 0.818, "300 K": 0.875, "400 K": 0.943, "500 K": 0.98, "600 K": 1.0}}, "dielectric_response": {"method": "Perturbation theory in r²SCAN+rVV10 by our DFT code, on a shifted 2×2×2 mesh, with the ions' part from the harmonic modes at Γ. One soft mode can dominate that part in a cell.", "known_error": "These weren't themselves checked against measurements. In 356 oxide cells both constants were a median 2% above those of a method in VASP, whose static constant erred by about 25% against measured oxides. That one was 1.6 to 1.8 times too high for five of nine films with much La or Zr, and only 0.4 to 0.6 of the four highest measured constants, those of Nb₂O₅, SrTa₂O₆, LaLuO₃ and a bismuth borate.", "electronic_dielectric_constant": 4.54, "static_dielectric_constant": 23.1, "mean_born_charges_e": {"Hf": 4.79, "N": -3.14, "O": -2.52, "Y": 3.84}}, "notes_on_the_results": {"remarks": ["1 of the 6 melts showed Bragg peaks at first, and ended amorphous only when cooled again, faster."]}, "run_times": ["r²SCAN+rVV10 relaxation, perturbation theory with a field and Allen–Feldman sums in our DFT code (102 atoms): 773 s on 16 vCPUs (AMD EPYC)."]}